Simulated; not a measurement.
{"formula": "AgAlSe2", "space_group": "I-42d", "property": "relaxed structure and ground state", "method": {"name": "vdW-DF-cx", "program": "VASP 6.6.1", "in_general": "The crystal is relaxed with density functional theory in VASP, a plane-wave PAW code, using vdW-DF-cx, a nonlocal van der Waals functional, with spin. DFT starts from a learned potential's guess (PET-MAD or PET-OMat) where that lies near the starting structure, and from the starting structure too where the guess goes far. A few collinear magnetic orders are tried wherever a moment survives, and the relaxation keeps the starting symmetry unless such an order lowers it. All this is at 0 K, for perfectly ordered crystals, without zero-point energy, spin–orbit coupling or a Hubbard U. VASP gives the energies, forces and stresses, and our own optimiser moves the atoms and the cell, with the stress corrected for the finite cutoff."}, "values": {"volume_Å3_per_atom": 24.34, "density_g_per_cm3": 4.99, "formation_energy_eV_per_atom": -0.56, "band_gap_eV": 1.12, "least_direct_gap_eV": 1.12, "magnetic_order": "none"}, "structure": {"cell": {"a": 5.961, "c": 10.962}, "sites": [["Ag", "4a", 0, 0, 0], ["Al", "4b", 0, 0, 0.5], ["Se", "8d", 0.2818, 0.25, 0.125]], "relaxed_in": "vdW-DF-cx", "starting_structure": "a measured one from the Crystallography Open Database", "before_relaxation": {"space_group": "I-42d", "cell": {"a": 5.956, "c": 10.75}, "sites": [["Ag", "4a", 0, 0, 0], ["Al", "4b", 0, 0, 0.5], ["Se", "8d", 0.27, 0.25, 0.125]]}}, "measured": ["Measured at an unlisted temperature: a = 5.956 Å and c = 10.750 Å (Hahn et al., Zeitschrift für anorganische und allgemeine Chemie, 1953; COD 1509160). The relaxed volume is 2.1% larger. In the measured cell, the relaxed fractional coordinates put every atom within 0.07 Å of its measured place."], "notes_on_the_results": {"notes": ["Relaxed AgAlSe₂: space group I-42d, 8 atoms in the primitive cell, 24.34 Å³ per atom, 4.99 g/cm³", "Neighbours: Ag has 4 Se at 2.63 Å [AgSe₄ tetrahedron, angles 106 to 117°]. Al has 4 Se at 2.41 Å [AlSe₄ tetrahedron]. Se has 2 Al at 2.41 Å and 2 Ag at 2.63 Å.", "Formation energy: −0.560 eV per atom, from fcc Ag (space group Fm-3m), fcc Al (space group Fm-3m) and trigonal Se (space group P3_121).", "Magnetism: no moments survive from a start with parallel spins.", "Band gap (vdW-DF-cx): 1.12 eV, direct, at Γ."]}, "run_times": {"this_calculation": ["VASP, vdW-DF-cx single point, 2 runs (8 atoms): 29 s (3×3×3 k-mesh, spin-polarised, light settings) and 34 s (5×5×5 k-mesh) on 16 vCPUs.", "The learned potential PET-OMat, finite-difference Hessian to precondition DFT's relaxation (8 atoms): 11 s on 4 vCPUs (Intel Xeon).", "VASP, vdW-DF-cx relaxation (8 atoms, 3×3×3 k-mesh, 3 steps): 66 s on 16 vCPUs (AMD EPYC).", "VASP, vdW-DF-cx single point with band energies (8 atoms, 75 k-points, bands at 52 k-points): 61 s on 16 vCPUs (AMD EPYC).", "Together these used 51 vCPU-minutes."]}}